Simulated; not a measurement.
{"formula": "Cs3BiU2Se9", "space_group": "P-3m1", "property": "orbital make-up of the electronic states", "method": {"name": "r²SCAN+rVV10, with Löwdin's projections of the states", "program": "our DFT code", "known_error": "In our tests on 61 crystals, our DFT code and VASP agreed within 0.05 eV on a centre and 1 point on a share nine times in ten, but another choice of orbitals often changes a share by 10 to 60% of itself, and typically moves a centre by 0.1 eV, or by 0.3 for an early metal's d and 0.7 for a metal's p."}, "notes": ["Our DFT code projects the states on free atoms' orbitals, made orthogonal by Löwdin's method, and our own script averages over energy, so counts and shares are approximate.", "A shell's centre is the mean energy of the middle 80% of its filled states, over all its element's atoms, and its marks are the means around their 10% and 90% points. Its count includes its share of the bonds, so a formally empty shell has one too.", "Energies are from the valence-band top, and states are counted down to −12 eV, or −17 for Cs 5p, Bi 6s, Bi 6p, U 6d and Se 4p. A shell may have gaps between its marks, so its centre is a mean and needn't be a level. Weight in a distant band can pull a mark far out, and the centre too.", "In reality the 5f states of U are much changed by spin–orbit coupling and by correlation, which are left out, so their figures are only a rough guide.", "The shares of the highest filled and the lowest empty state are means over any states that are degenerate with them. Those within 0.3 eV can differ, since a flatter band nearby can outweigh that state.", "The rest of the states lies in shells that aren't named, such as most elements' outer s, or in no orbital, as between the atoms. Most metals' empty p shells aren't projected on, so their neighbours' counts and shares take in part of that weight.", "The empty d shell of Cs isn't projected on, so the other atoms' shares take in part of that weight.", "The d shell of U is wide enough to take in part of the neighbours' states, so its weight in the filled states can be too high.", "These states are calculated without spin–orbit coupling, which would split Bi 6p, Cs 5p and Se 4p, and could mix or swap the make-up of the band edges.", "The remaining notes are on the crystal's structure and ground state.", "Without spin–orbit coupling, the gap in r²SCAN+rVV10 of a compound of Pb, Bi or Po can be far wider than the real one, as it is in PbTe and Bi₂Te₃.", "With spin–orbit coupling a gap in r²SCAN+rVV10 is usually too narrow, so it needn't be nearer the real one than the gap without."], "values": {"filled_shells": {"Cs 5p": {"electrons_per_atom": 6.0, "centre_eV": -7.89, "lower_mark_eV": -8.0, "upper_mark_eV": -7.8}, "Bi 6s": {"electrons_per_atom": 1.9, "centre_eV": -10.83, "lower_mark_eV": -13.6, "upper_mark_eV": -4.2}, "Bi 6p": {"electrons_per_atom": 2.2, "centre_eV": null, "lower_mark_eV": null, "upper_mark_eV": -2.8}, "U 6d": {"electrons_per_atom": 3.0, "centre_eV": null, "lower_mark_eV": null, "upper_mark_eV": -2.0}, "U 5f": {"electrons_per_atom": 2.9, "centre_eV": -1.51, "lower_mark_eV": -2.4, "upper_mark_eV": -0.8}, "Se 4p": {"electrons_per_atom": 4.4, "centre_eV": -2.02, "lower_mark_eV": -3.8, "upper_mark_eV": -0.7}}, "shares_within_0.3_eV_of_the_valence_band_top_percent": {"Se 4p": 92, "U 5f": 6, "the rest": 1}, "shares_within_0.3_eV_of_the_conduction_band_bottom_percent": {"U 5f": 89, "Se 4p": 7, "U 6d": 2, "Bi 6p": 1, "the rest": 2}, "shares_of_the_highest_filled_state_percent": {"Se 4p": 99}, "shares_of_the_lowest_empty_state_percent": {"U 5f": 92, "U 6d": 5, "Se 4p": 2, "the rest": 1}}, "structure": {"cell": {"a": 7.713, "c": 9.522}, "sites": [["Cs", "1a", 0, 0, 0], ["Cs", "2d", "1/3", "2/3", 0.3374], ["Bi", "1b", 0, 0, 0.5], ["U", "2d", "1/3", "2/3", 0.8347], ["Se", "3e", 0.5, 0, 0], ["Se", "6i", 0.1715, 0.8285, 0.6802]], "relaxed_in": "r²SCAN+rVV10", "starting_structure": "a calculated one from the Alexandria database"}, "ground_state": {"method": "r²SCAN+rVV10", "program": "our DFT code", "energy_above_hull_meV_per_atom": 90, "magnetic_order": "none"}, "notes_on_the_results": {"notes": ["Part of Bi 6p lies far down, among the s bands, which pull its lower mark down to −12.2 eV, and can pull its centre too, which comes out at −4.82 eV, so neither is given as a value.", "Part of U 6d lies far down, among the s bands, which pull its lower mark down to −12.4 eV, and can pull its centre too, which comes out at −4.40 eV, so neither is given as a value.", "The highest energy at which Cs 5p holds most of the states is −7.72 eV, and the next band begins 3.10 eV above that.", "The remaining notes are on the crystal's structure and ground state.", "Spin–orbit coupling takes the ground state's density of states at the Fermi level from 0.00 to 0.18 per eV per atom."]}, "run_times": {"this_property": ["Our DFT code, r²SCAN+rVV10 single point with density of states (15 atoms, 75 k-points, 486-point k-mesh for the density of states): 73 s on 16 vCPUs (Intel Xeon)."]}}